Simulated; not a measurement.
{"formula": "Zr2Fe2Ni5", "space_group": "C2/m", "property": "plasma frequency and Fermi velocity", "method": {"name": "r²SCAN", "program": "The DFT code and BoltzTraP2 26.3.1", "known_error": "In our tests on 28 metals, its plasma frequencies missed the measured ones by 13% in the median and were mostly too high, most of all in the magnets Fe and FeSn, at 1.7 and 2.6 times the measured."}, "notes": ["BoltzTraP2 interpolated the bands from 3943 irreducible k-points. The sums over the Fermi surface are at 300 K, without spin–orbit coupling. The plasma frequency is Drude's, unscreened. All electrons are taken to have one mean free path λ, which isn't calculated. Correlations that make electrons heavier are left out.", "These are the figures of the magnetic order that is given, and can change much with that order.", "The remaining notes are on the crystal's structure and ground state.", "r²SCAN puts the magnetic metals Cr, Fe and Co too low in energy beside many of their compounds, so one that has been made can seem unstable, most of all where that element is among its competing phases.", "r²SCAN can give a metal moments that are too large, or that the real one lacks, and can choose the wrong order."], "values": {"plasma_frequency_eV": 3.01, "rms_fermi_velocity_1e5_m_per_s": 2.91, "resistivity_times_mean_free_path_1e-16_ohm_m2": 17.8, "lowest_plasma_frequency_eV": 2.4, "highest_plasma_frequency_eV": 3.28, "resistivity_times_mean_free_path_along_best_axis_1e-16_ohm_m2": 15.6, "resistivity_times_mean_free_path_along_worst_axis_1e-16_ohm_m2": 24.5, "spin_polarisation_of_current_percent": 46}, "structure": {"cell": {"a": 4.642, "b": 8.381, "c": 6.357, "beta": 107.63}, "sites": [["Zr", "4i", 0.3782, 0, 0.722], ["Fe", "4e", 0.25, 0.25, 0], ["Ni", "2a", 0, 0, 0], ["Ni", "8j", 0.1421, 0.1662, 0.3432]], "relaxed_in": "r²SCAN", "starting_structure": "a calculated one, made by putting other elements into a structure from the Materials Project or the Crystallography Open Database and relaxing it with the learned potential PET-OMat"}, "ground_state": {"method": "r²SCAN", "program": "dft", "energy_above_hull_meV_per_atom": 36, "magnetic_order": "ferromagnetic"}, "notes_on_the_results": {"notes": ["The plasma frequency is 3.28 eV at 3° from the normal to the ab plane, 3.27 at 3° from a and 2.40 along b, with a root mean square of 3.01.", "The resistivity times λ is 15.6 × 10⁻¹⁶ Ω m² at 4° from [10−1], 15.8 at 23° from [101] and 24.5 along b, with a harmonic mean of 17.8.", "The mean plasma frequency is 2.58 eV for the majority spin and 1.56 eV for the minority spin, which add in squares. In these sums the two spins have 0.25 and 0.29 states per eV and atom, with root-mean-square velocities of 3.66 and 2.06 × 10⁵ m/s. With one relaxation time, the current's spin polarisation is 46%, in favour of the majority spin."]}, "run_times": {"this_property": ["r²SCAN single point with band energies, 17 runs (9 atoms, 768 k-points, spin-polarised): from 20 s (bands at 438 k-points) to 58 s (bands at 456 k-points) on 16 vCPUs, summing to 9.0 min.", "BoltzTraP2, band interpolation and Boltzmann transport, 3 runs (9 atoms, 15 bands): from 5 s (196 irreducible k-points) to 10 s (1,370 irreducible k-points) on 4 vCPUs (Intel Xeon), summing to 21 s.", "BoltzTraP2, band interpolation and Boltzmann transport (9 atoms, 15 bands, 3,943 irreducible k-points): 38 s on 32 vCPUs (AMD EPYC).", "Together these used 2.8 vCPU-hours."]}}